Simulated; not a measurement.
{"material": "amorphous SiO₂/largely crystalline HfO₂ with an oxide layer of 75% Ti and 25% Dy", "family": "dipole layers between amorphous silica and largely crystalline hafnia", "design": {"dopant": "Dy", "codopant": "Ti", "share": 75}, "added_cations_1e14_per_cm2": {"Dy": 1.81, "Ti": 5.44}, "method": "Learned potentials made this structure. NEP89 quenched the two films, and PET-MAD relaxed them, and then, with every mass set to 25 u, melted the middle of the stack at 5000 K, held it at 3200 K for 4.5 ps, cooled it to 1400 K in 9 ps and then to 100 K, and relaxed it. r²SCAN in our DFT code at 500 eV (PAW, Γ point, dipole correction) then relaxed it for up to 12 steps, towards 0.12 eV/Å. Atoms tagged 0 stayed where the potentials put them, and those tagged 2 moved as one body. The undoped stacks' and crystalline oxides' values were calculated beforehand in our DFT code, with the same PAW files. A threshold shift is the vacuum step of a blank, which is the same stack with a layer of HfO₂, less this stack's. The learned potential is poor for open 4f shells, so it melted Y in place of Dy, and only the DFT relaxation tells the two apart. There Dy is trivalent, with its 4f electrons held in the core, so their levels are left out of the gap.", "check_against_measurements": "This method missed its check: for six elements, differences between mean shifts were 0.32 V off, where 0.25 was allowed and predicting no change gives 0.44. That supports a large change's direction, and not its size. The other quantities are unchecked. Measured with Dy alone, in other stacks: about −0.25 V from a 1 nm cap, of which an unknown share reached the interface (Van Elshocht et al., Journal of Vacuum Science and Technology B 27, 209, 2009). Measured with Ti alone, in other stacks: about +0.25 V for 1 nm of its oxide (Maeng et al., Applied Physics Letters 96, 082905, 2010).", "limits": "There is no silicon channel, gate metal or fixed charge, and the layer was put at the interface by hand. The potentials have no explicit long-range electrostatics. PET-MAD's energies favour large dipoles more than r²SCAN's do, so it probably exaggerates differences between layers. The slab's free faces can set its gap. The melt's height is fixed by an assumed volume for each oxide, which the added thickness mostly repeats.", "note": "This is one small glass. Its step scatters from glass to glass by 0.6 to 1.2 V, depending on the layer, so only the mean of many is a prediction. A state's shares are as our DFT code divides it among the atoms, and another division would give other shares.", "caution": "Some of these results are doubtful; see the notes after them.", "zero_of_the_shifts": "The blank only adds HfO₂ to HfO₂, which should shift nothing, yet its vacuum step lies 0.26 ± 0.05 V from that of the stack with no layer, for an unknown cause. So the zero of these shifts is unsure by about that much, and those from the blank were mostly more negative than the measured ones. This layer's mean shift is negative from the blank and positive from the stack with no layer, so the calculation doesn't show which way it moves a threshold.", "threshold_shift_of_all_cells_V": {"mean": -0.011, "standard_error": 0.064, "cells": 127, "mean_from_the_stack_with_no_layer": 0.257}, "r2SCAN": {"vacuum_step_hafnia_less_silica_eV": -0.912, "slab_gap_eV": 3.028, "highest_filled_state_shares": {"O": 0.96, "Si": 0.0, "Hf": 0.04, "Ti": 0.0, "Dy": 0.0}, "lowest_empty_state_shares": {"O": 0.19, "Si": 0.01, "Hf": 0.02, "Ti": 0.78, "Dy": 0.0}, "threshold_shift_V": -0.714, "largest_force_left_eV_per_angstrom": 0.092, "dopants": {"Dy": {"effective_coordination_number": 4.85, "oxygen_bond_angstrom": 2.245, "share_of_its_oxygens_on_Si": 0.45, "share_of_its_oxygens_on_Hf": 0.64}, "Ti": {"effective_coordination_number": 4.5, "oxygen_bond_angstrom": 1.877, "share_of_its_oxygens_on_Si": 0.46, "share_of_its_oxygens_on_Hf": 0.46}}, "Si_O_Si_bridges": 40, "oxygens_on_one_Si": 16, "O_O_bonds": 0}, "structure_from_the_learned_potentials": {"cell_angstrom": [10.5, 10.5, 29.0], "elements": "O Si O O O O O O O O O O O Si Si Si O O Si Si O O O O Si Si O Si Si O Si O Si O O O O Si O Si Si O O O Si O O O O O Si O O O O O O O Si O Si O Si O O Si Si Si Si O O O O Hf O O O Hf O O O Hf O O Hf O O Hf Hf O O Hf O O O O Hf O O O O Hf Hf O Hf O Hf Hf O Hf O O O Hf O O Hf O O Hf O O O Hf Hf O Hf O O O O Hf Hf O O Hf O O O O O Hf O O Ti O O O Ti Ti O O Dy O O Ti O O O O Dy Ti O O Ti O O", "tags": "10011000111011110011001000001110011011000111110101101001111000011100110012112122211122112221111112212122222121121222112122112111221221122111222111111111111111111111111", "positions_angstrom": [[7.882, 9.331, 16.48], [8.002, 7.991, 6.023], [7.133, 3.147, 7.394], [7.773, 6.643, 9.521], [1.386, 6.978, 12.942], [8.863, 3.274, 5.486], [6.727, 7.056, 5.636], [1.797, 2.548, 8.473], [9.429, 6.815, 11.706], [5.092, 3.287, 14.555], [3.088, 4.843, 13.216], [3.029, 1.208, 6.559], [1.604, 1.229, 12.246], [4.983, 9.38, 12.276], [10.107, 3.536, 11.748], [4.962, 7.627, 14.619], [7.755, 9.486, 5.362], [6.931, 1.698, 5.137], [1.959, 5.578, 12.325], [3.122, 1.071, 11.764], [6.109, 5.636, 7.769], [7.339, 0.576, 7.498], [0.156, 2.789, 10.436], [2.779, 5.827, 8.375], [5.842, 5.8, 6.182], [6.678, 1.872, 8.264], [9.803, 2.257, 7.942], [6.895, 0.259, 5.939], [3.76, 9.516, 9.656], [0.459, 9.055, 11.647], [10.497, 7.705, 12.485], [10.271, 7.116, 8.154], [10.006, 3.238, 6.624], [3.102, 0.367, 10.275], [7.227, 2.063, 9.766], [5.298, 10.439, 5.941], [6.364, 4.451, 10.21], [7.255, 3.254, 10.892], [10.113, 4.796, 7.069], [2.876, 5.554, 6.775], [8.895, 7.682, 8.813], [6.463, 9.952, 12.643], [6.781, 2.476, 12.259], [5.007, 9.218, 10.67], [2.205, 2.784, 16.8], [9.285, 0.443, 11.611], [8.03, 8.326, 7.608], [2.676, 5.854, 10.91], [1.516, 6.285, 6.19], [3.846, 10.447, 12.755], [10.063, 9.952, 10.585], [4.183, 9.732, 8.107], [9.908, 2.616, 13.074], [0.881, 2.665, 5.974], [4.234, 6.1, 6.052], [9.138, 8.902, 9.817], [9.538, 8.011, 13.831], [2.87, 8.163, 9.664], [3.351, 6.605, 9.676], [3.01, 3.944, 6.582], [10.464, 6.344, 6.73], [6.355, 4.455, 5.367], [4.367, 0.51, 7.145], [4.178, 8.678, 15.616], [0.362, 0.362, 9.487], [6.354, 5.839, 9.335], [2.219, 2.569, 6.893], [7.271, 3.165, 5.781], [0.408, 1.955, 9.107], [4.983, 6.577, 9.832], [9.401, 7.14, 5.724], [5.075, 1.674, 8.047], [4.101, 9.912, 19.927], [9.259, 10.089, 23.435], [2.339, 7.202, 18.287], [9.374, 9.645, 18.432], [5.758, 8.625, 22.041], [9.262, 5.896, 19.657], [2.258, 0.848, 21.855], [2.259, 3.373, 22.043], [7.509, 0.882, 23.81], [7.621, 8.546, 18.517], [1.175, 3.988, 17.144], [4.006, 4.836, 19.483], [7.508, 7.507, 22.331], [4.007, 6.133, 23.802], [7.251, 4.722, 19.576], [5.725, 0.712, 19.705], [2.259, 10.09, 23.436], [4.01, 8.941, 23.862], [9.257, 0.842, 21.852], [5.993, 9.862, 15.938], [0.444, 2.046, 20.218], [8.828, 0.389, 14.142], [4.955, 6.144, 15.214], [4.392, 0.719, 16.18], [7.624, 3.163, 18.359], [4.009, 0.883, 23.806], [2.259, 8.623, 22.044], [3.753, 3.293, 16.875], [5.759, 6.099, 21.85], [2.333, 5.843, 19.765], [4.008, 2.258, 22.336], [9.258, 3.368, 22.046], [5.759, 4.842, 23.432], [7.506, 3.692, 23.861], [4.007, 7.509, 22.333], [9.573, 9.316, 15.312], [7.508, 8.941, 23.858], [4.04, 8.447, 18.552], [5.735, 9.664, 17.958], [0.51, 3.69, 23.861], [7.58, 7.23, 20.186], [5.76, 10.091, 23.435], [9.26, 8.62, 22.043], [0.506, 6.131, 23.811], [9.341, 0.608, 19.776], [4.001, 7.292, 20.25], [9.262, 6.092, 21.85], [2.397, 0.694, 19.715], [2.253, 6.097, 21.852], [4.009, 3.692, 23.861], [0.582, 8.848, 16.472], [0.604, 8.532, 18.517], [0.508, 7.503, 22.336], [7.433, 10.01, 19.902], [5.652, 5.89, 19.767], [0.673, 10.228, 14.332], [0.509, 8.939, 23.863], [7.508, 6.134, 23.802], [7.496, 2.042, 20.156], [2.258, 4.841, 23.434], [7.507, 2.255, 22.336], [0.473, 7.21, 20.176], [4.051, 1.903, 20.215], [0.509, 2.255, 22.335], [5.758, 3.375, 22.041], [9.3, 1.941, 18.218], [5.754, 7.202, 18.256], [0.719, 10.009, 19.952], [5.761, 0.849, 21.854], [9.259, 4.84, 23.435], [0.506, 0.88, 23.807], [0.648, 4.687, 19.797], [5.164, 2.366, 16.326], [6.478, 8.217, 14.684], [4.637, 7.942, 13.017], [7.844, 5.564, 14.693], [10.498, 0.883, 13.047], [4.596, 3.857, 12.923], [1.905, 1.828, 15.574], [6.642, 3.798, 16.574], [7.686, 6.744, 12.965], [2.469, 9.767, 18.03], [6.049, 1.818, 17.977], [0.272, 3.263, 18.62], [9.278, 4.391, 18.236], [3.944, 2.458, 11.841], [1.877, 1.938, 18.195], [5.968, 5.099, 12.955], [2.356, 10.231, 15.777], [6.284, 4.859, 15.025], [0.657, 4.666, 12.129], [6.497, 1.06, 14.895], [7.306, 0.952, 13.287], [9.275, 7.213, 18.19], [8.624, 4.039, 11.287]]}, "structure_after_r2SCAN": {"cell_angstrom": [10.5, 10.5, 29.0], "elements": "O Si O O O O O O O O O O O Si Si Si O O Si Si O O O O Si Si O Si Si O Si O Si O O O O Si O Si Si O O O Si O O O O O Si O O O O O O O Si O Si O Si O O Si Si Si Si O O O O Hf O O O Hf O O O Hf O O Hf O O Hf Hf O O Hf O O O O Hf O O O O Hf Hf O Hf O Hf Hf O Hf O O O Hf O O Hf O O Hf O O O Hf Hf O Hf O O O O Hf Hf O O Hf O O O O O Hf O O Ti O O O Ti Ti O O Dy O O Ti O O O O Dy Ti O O Ti O O", "tags": "10011000111011110011001000001110011011000111110101101001111000011100110012112122211122112221111112212122222121121222112122112111221221122111222111111111111111111111111", "positions_angstrom": [[8.122, 9.6, 16.461], [8.002, 7.991, 6.023], [7.133, 3.147, 7.394], [7.775, 6.664, 9.533], [1.458, 6.989, 12.933], [8.863, 3.274, 5.486], [6.727, 7.056, 5.636], [1.797, 2.548, 8.473], [9.462, 6.894, 11.754], [5.271, 3.476, 14.499], [3.168, 4.883, 13.229], [3.029, 1.208, 6.559], [1.738, 1.382, 12.205], [5.128, 9.542, 12.27], [10.143, 3.603, 11.673], [5.144, 7.874, 14.699], [7.755, 9.486, 5.362], [6.931, 1.698, 5.137], [2.034, 5.592, 12.323], [3.258, 1.218, 11.716], [6.109, 5.636, 7.769], [7.339, 0.576, 7.498], [0.19, 2.759, 10.425], [2.779, 5.827, 8.375], [5.842, 5.8, 6.182], [6.678, 1.872, 8.264], [9.803, 2.257, 7.942], [6.895, 0.259, 5.939], [3.807, 9.548, 9.676], [0.575, 9.048, 11.582], [10.592, 7.75, 12.488], [10.271, 7.116, 8.154], [10.006, 3.238, 6.624], [3.188, 0.431, 10.269], [7.228, 2.084, 9.76], [5.298, 10.439, 5.941], [6.362, 4.48, 10.19], [7.309, 3.318, 10.837], [10.113, 4.796, 7.069], [2.876, 5.554, 6.775], [8.895, 7.682, 8.813], [6.638, 10.073, 12.572], [6.888, 2.607, 12.244], [5.076, 9.274, 10.676], [2.424, 3.097, 16.734], [9.399, 0.443, 11.599], [8.03, 8.326, 7.608], [2.752, 5.863, 10.91], [1.516, 6.285, 6.19], [4.021, 10.642, 12.732], [10.137, 9.939, 10.56], [4.183, 9.732, 8.107], [9.891, 2.695, 13.0], [0.881, 2.665, 5.974], [4.234, 6.1, 6.052], [9.165, 8.905, 9.814], [9.705, 8.182, 13.829], [2.908, 8.196, 9.696], [3.37, 6.632, 9.662], [3.01, 3.944, 6.582], [10.464, 6.344, 6.73], [6.355, 4.455, 5.367], [4.367, 0.51, 7.145], [4.403, 8.933, 15.717], [0.41, 0.344, 9.441], [6.356, 5.868, 9.328], [2.219, 2.569, 6.893], [7.271, 3.165, 5.781], [0.419, 1.939, 9.09], [5.001, 6.629, 9.801], [9.401, 7.14, 5.724], [5.075, 1.674, 8.047], [4.357, 10.31, 19.897], [9.548, 10.498, 23.417], [2.614, 7.6, 18.268], [9.638, 10.063, 18.398], [6.048, 9.034, 22.024], [9.543, 6.29, 19.642], [2.548, 1.257, 21.837], [2.549, 3.783, 22.026], [7.798, 1.291, 23.793], [7.894, 8.942, 18.53], [1.358, 4.285, 17.007], [4.282, 5.248, 19.448], [7.797, 7.916, 22.314], [4.296, 6.542, 23.785], [7.488, 5.11, 19.501], [5.99, 1.096, 19.703], [2.548, 10.5, 23.419], [4.299, 9.35, 23.845], [9.546, 1.252, 21.834], [6.238, 10.134, 15.948], [0.706, 2.461, 20.188], [9.009, 0.506, 14.124], [5.134, 6.368, 15.225], [4.646, 1.009, 16.169], [7.887, 3.544, 18.312], [4.298, 1.292, 23.789], [2.548, 9.032, 22.026], [3.97, 3.627, 16.816], [6.049, 6.508, 21.832], [2.625, 6.255, 19.756], [4.298, 2.667, 22.318], [9.548, 3.778, 22.029], [6.048, 5.251, 23.414], [7.795, 4.102, 23.844], [4.296, 7.918, 22.316], [9.81, 9.496, 15.298], [7.797, 9.35, 23.84], [4.3, 8.84, 18.521], [6.022, 10.055, 17.969], [0.799, 4.099, 23.844], [7.86, 7.614, 20.168], [6.049, 10.501, 23.417], [9.55, 9.029, 22.026], [0.795, 6.54, 23.794], [9.603, 1.024, 19.751], [4.282, 7.704, 20.226], [9.551, 6.501, 21.833], [2.662, 1.093, 19.7], [2.542, 6.506, 21.835], [4.299, 4.101, 23.843], [0.84, 9.144, 16.468], [0.866, 8.934, 18.521], [0.798, 7.912, 22.319], [7.712, 10.404, 19.911], [5.925, 6.295, 19.75], [0.874, 10.439, 14.303], [0.799, 9.349, 23.845], [7.797, 6.543, 23.785], [7.79, 2.446, 20.118], [2.548, 5.25, 23.417], [7.797, 2.664, 22.319], [0.751, 7.613, 20.162], [4.327, 2.296, 20.191], [0.798, 2.664, 22.318], [6.048, 3.784, 22.023], [9.565, 2.338, 18.167], [6.024, 7.599, 18.229], [0.977, 10.418, 19.948], [6.051, 1.258, 21.837], [9.548, 5.249, 23.417], [0.796, 1.289, 23.789], [0.964, 5.098, 19.714], [5.383, 2.668, 16.337], [6.663, 8.461, 14.712], [4.788, 8.153, 13.096], [7.97, 5.827, 14.578], [10.631, 1.002, 12.991], [4.737, 4.004, 12.87], [2.141, 2.09, 15.547], [6.887, 4.059, 16.472], [7.698, 7.074, 12.934], [2.705, 10.164, 18.014], [6.293, 2.188, 17.975], [0.536, 3.654, 18.568], [9.537, 4.787, 18.244], [4.082, 2.606, 11.754], [2.137, 2.332, 18.176], [6.047, 5.319, 12.89], [2.58, 10.507, 15.764], [6.442, 5.079, 14.933], [0.733, 4.69, 12.063], [6.721, 1.262, 14.81], [7.511, 1.084, 13.227], [9.552, 7.606, 18.186], [8.696, 4.104, 11.125]]}, "notes_on_the_results": {"known_limit": "Where our DFT code holds a lanthanide's 4f shell in the core, it uses pslibrary's PAW files with an added f projector. That projector was set by agreement with VASP, so a repeat in VASP isn't wholly independent. "}, "run_times": ["melt and quench of 2 cells with the learned potential PET-MAD, 64 runs (167 atoms): 2,048 to 5,146 s each on 4 vCPUs (AMD EPYC, Intel Xeon).", "r²SCAN relaxation in our DFT code, 127 runs (167 atoms): 100 to 1,174 s each on 16 vCPUs (AMD EPYC, Intel Xeon).", "HSE06 single point in our DFT code, 4 runs (167 atoms): 507 to 1,115 s each on 16 vCPUs (AMD EPYC, Intel Xeon)."]}